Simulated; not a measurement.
{"formula": "Rh3Pd2Pt3", "space_group": "C2/m", "property": "Bader charges", "method": {"name": "r²SCAN, with Bader's analysis of the density", "program": "our DFT code", "known_error": "In our tests on over 100 crystals, our DFT code's and VASP's mean charges of an element differed by 0.01 e in the median, and by about 0.3 e at most, in perchlorates, where our DFT code's match a calculation with all the electrons."}, "notes": ["A Bader charge is not an oxidation state: in a salt it's usually smaller, and in an alloy it also counts how the atoms share the space.", "Our own script averages the atoms' charges, and gives any maximum of the density on a bond between two like atoms of a non-metal or metalloid to those atoms.", "Electrons between the atoms, as in an electride, count as an atom's unless the density has a maximum there.", "The values leave out spin–orbit coupling.", "The remaining notes are on the crystal's structure and ground state.", "The magnetic orders were compared without spin–orbit coupling, which is strong on Rh, and can change which is lowest.", "r²SCAN can give a metal moments that are too large, or that the real one lacks, and can choose the wrong order."], "structure": {"cell": {"a": 5.502, "b": 10.997, "c": 4.761, "beta": 125.39}, "sites": [["Rh", "2a", 0, 0, 0], ["Rh", "4h", 0, 0.3784, 0.5], ["Pd", "4g", 0, 0.2491, 0], ["Pt", "2b", 0, 0.5, 0], ["Pt", "4h", 0, 0.1252, 0.5]], "relaxed_in": "r²SCAN", "starting_structure": "a calculated one from the Alexandria database"}, "values": {"mean_charges_e": {"Rh": 0.17, "Pd": 0.04, "Pt": -0.2}, "mean_basin_volumes_Å3": {"Rh": 13.9, "Pd": 14.0, "Pt": 15.9}}, "ground_state": {"method": "r²SCAN", "program": "our DFT code", "energy_above_hull_meV_per_atom": 41, "magnetic_order": "ferromagnetic"}, "notes_on_the_results": {"notes": ["The remaining notes are on the crystal's structure and ground state.", "Spin–orbit coupling takes the ground state's largest spin moment from 0.85 to 0.37 μB."]}, "run_times": {"this_property": ["Our DFT code, r²SCAN single point with Bader charges (8 atoms, 825 k-points, spin-polarised): 78 s on 16 vCPUs (AMD EPYC)."]}}